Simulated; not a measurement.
{"step": "O–H + H′₂ → O–H′ + HH′", "site": "a dangling bond on O, backed by two Hf", "place": "1.1 Å into the amorphous HfO₂ from interface 2, monolayer WS₂ over amorphous HfO₂", "stack": "amorphous HfO₂ on monolayer WS₂", "series": ["the step X–H + H′₂ → X–H′ + HH′ (X is the site's own atom), at the dangling bonds in a stack of amorphous HfO₂ on monolayer WS₂"], "model": "The clean cell has 198 atoms and is 12.7 × 11.0 Å in the plane. It repeats 6 Å of monolayer WS₂ and 13 Å of amorphous HfO₂, with no vacuum. The periodic stack alternates unstrained monolayer WS₂ with amorphous HfO₂, whose outermost O atoms are 11 Å apart, across van der Waals gaps. One S atom has a weak bond of 2.9 Å to an exposed Hf. The oxide's faces have 2.9 hydroxyl groups per nm². The oxide was melted and quenched alone, between flat walls, on the learned potential NEP89, and then annealed on the learned potential PET-MAD, while a restraint kept the film from polarising along the normal. This one was chosen from 8 that r²SCAN+rVV10 relaxed, by their energies, gaps, built-in fields and odd coordinations. It was made with Mo, of which W then replaced all. r²SCAN+rVV10 aged it by keeping whichever of 294 local disturbances lowered it without ordering the glass further, and relaxed its atoms and its period. It is one model of many possible local structures.", "method": "Plane-wave PAW DFT in our DFT code, with waves that fade out about a cutoff of 510 eV and end at 561, the one k-point (¼, ¼, ¼) and 0.01 eV of Gaussian smearing. A model of springs sketched routes for this step, with its possible partners and the sides from which they meet. A learned potential followed those, and proposed 2 routes. The meta-GGA r²SCAN took a single point at each one's top, and relaxed the ends of each, with all atoms free in a fixed lattice. It ran a climbing-image nudged elastic band of five inner images on 2 of them, and the one with about the lowest top is given, with a preference for the named bonds and for low ends. The screened hybrid HSE06 then relaxed that route's ends and band again. The values in the double range-separated hybrid HISS are single points on HSE06's structures. The values in the GGA RPBE are single points on r²SCAN's structures. In this stack r²SCAN has rVV10 and HSE06 has D3(BJ), and the others have no dispersion. The periodic images of each stage's fitted dipole are removed by this study's own model of layered dielectrics. In the model that corrects for periodic images, the sheet has its bulk crystal's permittivities over one layer's spacing, and a further 0.6 Å of vacuum, with smoothed edges, parts it from the insulator on each side. That width was fitted to the far atoms' potentials in 58 charged states of such stacks with glasses, and in five with h-BN. Every functional's start, top and end were solved with a search for lower electronic states. This is one step at one site of one model, and another mechanism can be lower. The energies have no vibrations, tunnelling or temperature.", "known_errors": "Against 10 measured activation energies of H₂'s reaction with dangling bonds and of the H's loss, with zero-point terms, HSE06 was 0.35 eV off on average (16% of their size). That missed our marks, but beat predicting no change between like cases. The others' mean misses were: HISS 0.36 eV (17%), r²SCAN 0.39 eV (18%). At the Si and Ge of a channel, its barriers counted from H₂ in the gas were on average 0.33 eV too low (21%), and its energies to free an H atom 0.48 eV too high (18%). Some of the measured barriers count from H₂ dissolved in the oxide, which could move that first error by 0.1 eV (6%) either way. Those are all in Si, SiGe, SiC or SiO₂, and no other material's, passivant's or step's energy was checked. In 162 cases drawn at random, a wider search from another seed found a top over 0.1 eV lower in r²SCAN for 11, by up to 1.05 eV (65% of its barrier). In 124 cases, VASP's r²SCAN barrier on the same structures differed by 0.01 eV on average (0.9%).", "conventions": "The reaction energy is the end's less the start's. Each is this route's own local minimum, with the reactants or the products side by side, and their lowest form can lie well under it. Atoms keep their numbers in the clean stack, but for added ones and the site's own H, which follow those, and z runs across the layers. Each near atom is given in one periodic image, so a bond may cross the cell's edge. An IAO charge is an atom's charge in our DFT code's intrinsic atomic orbitals.", "bonds_in_HSE06": {"broken": ["O101–H199", "H200–H201"], "formed": ["Hf49–H199", "O101–H200", "H199–H201"]}, "barrier_eV": {"HSE06": 2.87, "HISS": 3.05, "r²SCAN": 2.77, "RPBE": 2.63}, "reverse_barrier_eV": {"HSE06": 2.87, "HISS": 3.06, "r²SCAN": 2.77, "RPBE": 2.63}, "reaction_energy_eV": {"HSE06": 0.0, "HISS": 0.0, "r²SCAN": 0.0, "RPBE": 0.0}, "eV over the neutral passivated site alone and H₂ in the gas": {"start": {"HSE06": 0.25, "HISS": 0.46, "r²SCAN": 0.35, "RPBE": 0.89}, "top": {"HSE06": 3.12, "HISS": 3.51, "r²SCAN": 3.12, "RPBE": 3.53}, "end": {"HSE06": 0.25, "HISS": 0.46, "r²SCAN": 0.35, "RPBE": 0.89}}, "agreement_of_the_functionals": {"spread_of_the_barrier": "0.42 eV, or 15% of HSE06's barrier", "all_give_the_reaction_energy_one_sign": true}, "paths": {"HSE06": {"distance_along_it_angstrom": [0.0, 1.75, 3.38, 5.23, 6.52, 7.59, 8.77], "uncorrected_energy_eV": [0.0, 0.16, 2.88, 0.09, 0.0, 0.01, 0.0], "lengths_angstrom": {"Hf49–H199": [3.75, 3.59, 2.97, 2.5, 2.34, 2.39, 2.32], "O101–H199": [0.96, 0.96, 1.59, 2.64, 2.69, 2.92, 2.65], "O101–H200": [2.87, 2.47, 1.57, 0.96, 0.96, 0.96, 0.96], "H199–H201": [2.08, 1.78, 0.9, 0.75, 0.76, 0.76, 0.76], "H200–H201": [0.76, 0.75, 0.92, 1.9, 2.34, 2.06, 2.38]}}, "r²SCAN": {"distance_along_it_angstrom": [0.0, 0.56, 1.9, 3.69, 5.46, 6.92, 8.35], "uncorrected_energy_eV": [0.0, 0.02, 0.1, 2.77, 0.1, 0.02, 0.0], "lengths_angstrom": {"Hf49–H199": [3.74, 3.83, 3.63, 2.93, 2.51, 2.37, 2.29], "O101–H199": [0.96, 0.96, 0.96, 1.6, 2.61, 2.72, 2.62], "O101–H200": [2.86, 2.62, 2.49, 1.58, 0.96, 0.96, 0.96], "H199–H201": [2.06, 2.19, 1.85, 0.91, 0.75, 0.76, 0.76], "H200–H201": [0.76, 0.75, 0.75, 0.93, 1.92, 2.09, 2.36]}}}, "hydrogen's_vibrations_in_r²SCAN": {"moving_atoms_with_all_others_held": ["H199", "H200", "H201"], "harmonic_modes_per_cm": {"start": [312, 381, 477, 582, 665, 720, 1027, 3667, 4138], "top": ["1789i", 272, 446, 496, 689, 1030, 1587, 2524, 3123], "end": [307, 374, 478, 583, 666, 719, 1026, 3668, 4145]}, "zero_point_energy_to_add_eV": {"barrier": {"H": -0.112, "D": -0.079}, "reverse_barrier": {"H": -0.111, "D": -0.079}, "reaction_energy": {"H": 0.0, "D": 0.0}}}, "rates": {"about": "Estimates as (kT/h) exp(−barrier/kT), with any zero-point term above, and with no entropy or tunnelling. They are for atoms that already lie as at that end, so the supply of a reactant isn't in them. A barrier under 0.15 eV has none, nor has a path with no top between its ends, or an end that is held or that lies over a dip. The isotope ratio is from the harmonic partition functions of the modes above. An error of 0.1 eV is a factor of 18 at 125 °C, and of 6 at 400 °C.", "forward at 125 °C": {"log10_per_second": {"HSE06": -22.0, "HISS": -24.3, "r²SCAN": -20.7, "RPBE": -19.0}, "spread_in_decades": 5.3, "rate_over_that_with_D_for_every_moving_H": 3.2}, "forward at 400 °C": {"log10_per_second": {"HSE06": -7.5, "HISS": -8.8, "r²SCAN": -6.8, "RPBE": -5.7}, "spread_in_decades": 3.1, "rate_over_that_with_D_for_every_moving_H": 2.4}, "reverse at 125 °C": {"log10_per_second": {"HSE06": -22.0, "HISS": -24.4, "r²SCAN": -20.7, "RPBE": -19.0}, "spread_in_decades": 5.4, "rate_over_that_with_D_for_every_moving_H": 3.2}, "reverse at 400 °C": {"log10_per_second": {"HSE06": -7.5, "HISS": -8.9, "r²SCAN": -6.8, "RPBE": -5.7}, "spread_in_decades": 3.2, "rate_over_that_with_D_for_every_moving_H": 2.4}}, "electrons_in_HSE06": {"gap of monolayer WS₂, eV": 2.07, "start": {"iao_charges": {"H199": 0.36, "H200": 0.04, "H201": 0.0, "O101": -0.79}}, "top": {"iao_charges": {"H199": 0.29, "H200": 0.25, "H201": 0.1, "O101": -0.87}}, "end": {"iao_charges": {"H199": 0.0, "H200": 0.36, "H201": 0.04, "O101": -0.79}}}, "ends_in_HSE06": {"start": [{"atom": "H199", "bonds_angstrom": {"O101": 0.958}}, {"atom": "H200", "bonds_angstrom": {"H201": 0.756}}, {"atom": "H201", "bonds_angstrom": {"H200": 0.756, "Hf49": 2.322}, "bond_angles_degrees": [86.1]}, {"atom": "O101", "bonds_angstrom": {"H199": 0.958, "Hf85": 2.145, "Hf78": 2.181}, "bond_angles_degrees": [109.3, 123.1, 123.9]}], "end": [{"atom": "H199", "bonds_angstrom": {"H201": 0.756, "Hf49": 2.322}, "bond_angles_degrees": [86.0]}, {"atom": "H200", "bonds_angstrom": {"O101": 0.958}}, {"atom": "H201", "bonds_angstrom": {"H199": 0.756}}, {"atom": "O101", "bonds_angstrom": {"H200": 0.958, "Hf85": 2.144, "Hf78": 2.181}, "bond_angles_degrees": [109.4, 123.2, 124.0]}]}, "near_atoms_in_HSE06_angstrom": {"start": {"H201": [0.72, 0.24, -0.61], "H199": [-0.25, -1.54, -0.16], "H200": [1.45, 0.04, -0.66], "O109": [-0.6, 1.6, -1.36], "S40": [-0.18, 1.43, 1.76], "O101": [-0.41, -2.14, -0.89], "S37": [1.42, -1.33, 1.75], "H197": [-0.47, 2.56, -1.22], "S25": [-1.77, -1.31, 1.76], "H196": [3.92, 0.23, -0.12], "O152": [-0.88, -0.32, -3.05], "O189": [3.38, 0.4, -0.9], "Hf49": [0.88, 0.81, -2.86], "O181": [-3.03, -0.22, -1.63], "O96": [1.81, -1.11, -2.89], "Hf85": [-2.25, -2.16, -1.99], "Hf78": [1.16, -3.05, -2.09], "S47": [2.98, 1.46, 1.78], "O131": [2.05, 2.27, -2.16], "O97": [3.14, -2.5, -1.24], "S22": [-0.17, -4.08, 1.75], "O150": [-0.76, -3.59, -2.86], "O158": [-2.8, -4.16, -1.4]}, "top, those over 0.1 Å from the start": {"H201": [0.0, 0.0, 0.0], "H199": [-0.33, -0.49, -0.68], "H200": [0.04, -0.92, 0.0], "O109": [-0.46, 1.49, -1.37], "S40": [-0.07, 1.42, 1.79], "O101": [-0.44, -2.05, -0.97], "S37": [1.53, -1.35, 1.76], "H197": [-0.31, 2.42, -1.13], "S25": [-1.67, -1.34, 1.79], "H196": [3.07, 0.3, -0.16], "O189": [3.02, 0.42, -1.1], "Hf49": [0.97, 0.85, -2.98], "Hf78": [1.07, -3.01, -2.09], "S47": [3.11, 1.42, 1.78], "O131": [2.01, 2.4, -2.27], "S22": [-0.07, -4.09, 1.75]}, "end, those over 0.1 Å from the start": {"H201": [1.45, 0.04, -0.67], "H199": [0.72, 0.24, -0.61], "H200": [-0.25, -1.55, -0.15]}}, "other_routes_in_r²SCAN": ["Its top lies 2.18 eV under the given one's, and in it O109–H201 also breaks, O114–H197 also breaks, H199–H200 also breaks, O101–H199 doesn't change as named, H200–H201 doesn't change as named and O109–H197 also forms."], "run_times": ["r²SCAN relaxation in our DFT code (198 atoms): 143 s on 16 vCPUs (AMD EPYC).", "r²SCAN single point with a search for lower states in our DFT code, 4 runs (198 to 200 atoms): 217 to 646 s each on 16 vCPUs (AMD EPYC, Intel Xeon).", "sketches of the reaction's routes from a model of springs: 5 s on 2 vCPUs (Intel Xeon).", "searches for saddles and their ends with a learned potential, and not DFT (200 atoms): 19 s on one shared H100.", "r²SCAN single point in our DFT code, 2 runs (200 atoms): 47 to 111 s each on 16 vCPUs (AMD EPYC, Intel Xeon 6975P-C).", "r²SCAN relaxation of a reaction's end in our DFT code, 4 runs (200 atoms): 133 to 1,314 s each on 16 vCPUs (AMD EPYC, Intel Xeon, Intel Xeon 6975P-C, Intel Xeon Platinum 8488C).", "r²SCAN elastic band in our DFT code, 2 runs (200 atoms): 1,228 to 2,770 s each on 16 vCPUs (AMD EPYC, Intel Xeon).", "HSE06 relaxation in our DFT code (198 atoms): 1,190 s on 16 vCPUs (AMD EPYC).", "HSE06 single point with a search for lower states in our DFT code (198 atoms): 57 s on one H200.", "HSE06 relaxation of a reaction's end in our DFT code, 2 runs (200 atoms): 753 to 1,640 s each on 16 vCPUs (Intel Xeon, Intel Xeon 6975P-C).", "HSE06 elastic band in our DFT code (200 atoms): 12,361 s on 32 vCPUs (Intel Xeon).", "HSE06 single point with a search for lower states in our DFT code, 3 runs (200 atoms): 55 to 56 s each on one H100.", "HISS single point with a search for lower states in our DFT code, 4 runs (198 to 200 atoms): 75 to 91 s each on one H100.", "RPBE single point with a search for lower states in our DFT code, 4 runs (198 to 200 atoms): 159 to 460 s each on 16 vCPUs (Intel Xeon).", "r²SCAN displacements of hydrogen in our DFT code, 3 runs (200 atoms): 506 to 1,708 s each on 16 vCPUs (AMD EPYC, Intel Xeon)."]}